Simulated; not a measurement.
{"formula": "BaCoTeO6", "space_group": "C2", "property": "band gap and magnetic moments under pressure", "method": {"name": "r²SCAN+U (U = 2.3 eV on Co), from cells of slightly less and more volume with the shape and atoms relaxed, at 0 K", "program": "dft", "known_error": "In our tests of r²SCAN on nine mostly stiff crystals without moments, the gap's dE/d ln V was on average 1.0 eV from the measured one and its dE/dP 7 meV per GPa, though a soft crystal's error per GPa can be many times that, and those tests say nothing of a magnet's slopes."}, "notes": ["The slopes leave out spin–orbit coupling, which can change them.", "The remaining notes are on the crystal's structure and ground state.", "The crystal's structure is within 0.1 Å of space group P312.", "In our tests on oxides, the gap in r²SCAN with a U missed measured ones by 0.5 eV on average, and was about as often too wide as too narrow.", "r²SCAN+U can choose the wrong magnetic order, or give one to a crystal that really has none.", "With a U, an order of the d orbitals can distort a crystal far more than it really does."], "caution": "The crystal's structure or ground state is in some doubt; see the notes after the results.", "structure": {"cell": {"a": 5.086, "b": 8.734, "c": 5.837, "beta": 90.56}, "sites": [["Ba", "2a", 0, 0, 0], ["Co", "2b", 0, 0.6698, 0.5], ["Te", "2b", 0, 0.3325, 0.5], ["O", "4c", 0.1124, 0.5029, 0.6855], ["O", "4c", 0.1875, 0.8032, 0.685], ["O", "4c", 0.1967, 0.1903, 0.6862]], "relaxed_in": "r²SCAN+U (U = 2.3 eV on Co)", "starting_structure": "a calculated one from the Alexandria database"}, "values": {"gap_slope_with_pressure_meV_per_GPa": -10.6, "gap_slope_with_log_volume_eV": 1.05, "least_direct_gap_slope_with_log_volume_eV": 1.05, "log_moment_slope_with_log_volume": 0.97, "hydrostatic_bulk_modulus_GPa": 99.4}, "ground_state": {"method": "r²SCAN+U", "program": "dft", "energy_above_hull_meV_per_atom": 3, "band_gap_eV": 1.91, "band_gap_with_spin_orbit_eV": 1.9, "magnetic_order": "antiferromagnetic"}, "notes_on_the_results": {"notes": ["With 2% less and more volume (steps of 0.02 in ln V), and the shape and atoms relaxed, in the same magnetic order, the pressure changes by +2.08 and −1.89 GPa, which is a bulk modulus of 99.4 GPa. Each 1% of volume changes a by 0.22%, b by 0.23% and c by 0.55%, and the angles too.", "The r²SCAN+U gap changes by −21 meV when squeezed and by +21 meV when stretched, so dE/d ln V is 1.05 eV and dE/dP is −10.6 meV per GPa.", "The gap stays direct, so the least direct gap has nearly the same slope.", "The integral of the spin density's size, which is 0.16 μB per atom, changes by −1.85% when squeezed and by +2.04% when stretched, so d ln m/d ln V is 0.97.", "The remaining notes are on the crystal's structure and ground state.", "The crystal's relaxation began in space group P312 with 9 atoms in the primitive cell, and didn't keep that symmetry."]}, "run_times": {"this_property": ["r²SCAN+U relaxation in a fixed cell, 7 runs (18 atoms, 144 k-points, spin-polarised): from 31 s (2 steps) to 86 s (6 steps) on 16 vCPUs (AMD EPYC), summing to 7.1 min.", "r²SCAN+U single point with band energies, 3 runs (18 atoms, 144 k-points, spin-polarised): from 42 s (bands at 39 k-points) to 44 s (bands at 58 k-points) on 16 vCPUs (AMD EPYC), summing to 2.1 min.", "Together these used 2.5 vCPU-hours."]}}